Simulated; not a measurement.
{"formula": "BeZnSn2As4", "space_group": "I-4", "property": "point defect", "of": {"defect": "As vacancy"}, "method": {"name": "DD-RSH-CAM supercell at one k-point, with the atoms held where r²SCAN left them after a search in PBEsol, and corrected for its size", "program": "VASP 6.6.1, with our DFT code for the band gap and the permittivities, and pydefect 0.10.1 for the correction", "known_error": "Seven anion vacancies' levels were 0.2 eV from measured ones on average."}, "notes": ["Charges from +3 to −1 were calculated, in a supercell of 48 atoms whose images lie 10.7 Å apart. There, at one mean-value k-point, away from Γ, VASP relaxed twelve defect structures with PBEsol, and then, with r²SCAN, the best at each charge that the defect held. A relaxation stops, often at its first step in the second functional, once it is predicted to gain under 4 meV more in the first or 8 meV in the second, and that gain is counted. One that runs out of steps may have up to 50 meV left. The size correction (after Kumagai and Oba) uses a static permittivity of 14.3 to 14.4 by axis.", "The remaining notes are on the crystal's structure and ground state.", "With spin–orbit coupling a gap in r²SCAN is usually too narrow, so it needn't be nearer the real one than the gap without."], "structure": {"cell": {"a": 5.73, "c": 11.554}, "sites": [["Be", "2a", 0, 0, 0], ["Zn", "2c", 0, 0.5, 0.25], ["Sn", "2b", 0, 0, 0.5], ["Sn", "2d", 0, 0.5, 0.75], ["As", "8g", 0.2119, 0.2362, 0.1197]], "relaxed_in": "r²SCAN", "starting_structure": "a calculated one from the Open Quantum Materials Database"}, "values": {"host_band_gap_eV": 1.22, "stable_charges": [1, 0, -1], "transition_levels": [{"charges": "+1/0", "above_valence_band_eV": 0.31, "below_conduction_band_eV": 0.91}, {"charges": "0/-1", "above_valence_band_eV": 0.6, "below_conduction_band_eV": 0.62}]}, "ground_state": {"method": "r²SCAN", "program": "our DFT code", "energy_above_hull_meV_per_atom": 5, "magnetic_order": "none"}, "notes_on_the_results": {"notes": ["VASP then ran DD-RSH-CAM on three of the defect's structures and on the perfect cell, with the atoms held. Those are the states that were stable in r²SCAN or might become so, and the hybrid hasn't tested any other charge. The valence-band top is the perfect cell's highest level, moved by r²SCAN's step from its k-point to the true top, and the gap of 1.2 eV is DD-RSH-CAM's by our DFT code. These values leave out spin–orbit coupling, which narrows the ground state's gap by 0.11 eV. DD-RSH-CAM's share of exact exchange falls from 100% at short range to 8% at long range, which is the inverse of the crystal's electronic permittivity, and is half way between at 0.4 Å.", "As the Fermi level rises through the gap, the defect's charge goes from +1 to 0, then −1. (+1/0) lies 0.31 eV above the valence-band top and 0.91 eV below the conduction-band bottom. (0/−1) lies 0.60 eV above the valence-band top and 0.62 eV below the conduction-band bottom.", "Counting from the valence-band top, the study from r²SCAN's energies, in HSE06's gap of 1.2 eV, has (+1/0) at 0.19 eV; (0/−1) at 0.54 eV. That puts (+1/0) 0.96 eV and (0/−1) 0.61 eV below HSE06's conduction-band bottom.", "At a charge of +1, its nearest Be (at first 2.28 Å away) moves about 0.55 Å outwards, its nearest Zn (at first 2.45 Å away) moves about 0.4 Å outwards, and its 2 nearest Sn (at first 2.62 Å away) move about 0.25 Å inwards. At a charge of 0, with one unpaired electron and 66% of the atoms' spin on two Sn and two As, its nearest Be (at first 2.28 Å away) moves about 0.5 Å outwards, its nearest Zn (at first 2.45 Å away) moves about 0.35 Å outwards, and its 2 nearest Sn (at first 2.62 Å away) move about 0.4 Å inwards. At a charge of −1, its nearest Be (at first 2.28 Å away) moves about 0.5 Å outwards, its nearest Zn (at first 2.45 Å away) moves about 0.25 Å outwards, and its 2 nearest Sn (at first 2.62 Å away) move about 0.45 Å inwards.", "The remaining notes are on the crystal's structure and ground state.", "At its size, the gap in r²SCAN is typically 20 to 40% too narrow, by our tests, and can be under half the real one."]}, "run_times": {"this_property": ["Our DFT code, r²SCAN DFPT permittivity and Born charges with their ground state (8 atoms, 200 k-points, further k-points of its own for the field's response): 72 s on 16 vCPUs (AMD EPYC).", "Our DFT code, RPA@r²SCAN dielectric matrix at one q-point with its ground state (8 atoms, 4 k-points, 791 empty bands, 150 eV screening cutoff): 13 s on 16 vCPUs (AMD EPYC).", "Our DFT code, DD-RSH-CAM single point (8 atoms, 75 k-points): 41 s on 16 vCPUs (AMD EPYC).", "Our DFT code, DD-RSH-CAM's screened stand-in single point with band energies (8 atoms, 75 k-points, bands at 2 k-points): 77 s on 16 vCPUs (AMD EPYC).", "Our DFT code, r²SCAN single point (8 atoms, 4×4×4 k-mesh): 10 s on 4 vCPUs (Intel Xeon Platinum 8488C).", "Our DFT code, HSE06 single point with band energies (8 atoms, 75 k-points, bands at 2 k-points): 56 s on 16 vCPUs (AMD EPYC).", "Our DFT code, r²SCAN single point with band energies (8 atoms, 5×5×5 k-mesh, bands at 4 k-points): 11 s on 4 vCPUs (Intel Xeon Platinum 8488C).", "Our DFT code, r²SCAN DFPT Γ-point phonons, permittivity and Born charges with their ground state (8 atoms, 200 k-points, further k-points of its own for the field's response): 5.3 min on 4 vCPUs (Intel Xeon 6975P-C).", "pydefect, finite-size charge corrections, 13 runs: 2 to 3 s each on 4 vCPUs, summing to 27 s.", "Its runs, timed or not, include those on the perfect crystal, and the semilocal search for the defect's structures."]}}